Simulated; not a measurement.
{"formula": "ZrCr2CP", "space_group": "Cmcm", "property": "magnetocrystalline anisotropy and orbital moments", "method": {"name": "r²SCAN with spin–orbit coupling, in the projected form, by second variation, summed by tetrahedra, without the spins' canting", "program": "dft", "known_error": "On 20 ferromagnetic metals in our tests, given their measured structures and orders, it had the measured easy direction for 16 and the anisotropy constant within a factor of two for 10, but another order can reverse its sign. r²SCAN has no unique form for spins that can tilt. On 60 random magnets with small cells, in the DFT code but with smearing, older PAW data and coarser k-meshes, the spin–orbit part in its multicollinear form, which we trust less, differed from the projected form's by a median of 21%, and had the other sign for 6."}, "notes": ["In the calculated order, spins are opposed in half of the Cr–Cr pairs at 2.54 Å and in half at 2.59 Å. The real crystal's pattern can be another.", "The anisotropy is for 0 K, and includes the dipolar energy. We haven't tested the orbital moments against measurements.", "The remaining notes are on the crystal's structure and ground state.", "r²SCAN puts the magnetic metals Cr, Fe and Co too low in energy beside many of their compounds, so one that has been made can seem unstable, most of all where that element is among its competing phases.", "r²SCAN can give a metal moments that are too large, or that the real one lacks, and can choose the wrong order."], "caution": "Some of these results are doubtful; see the notes after them.", "values": {"anisotropy_constant_MJ_per_m3": 0.011, "anisotropy_energy_meV_per_magnetic_atom": 0.0021, "easy_axis": "[0 0.61 1]", "hard_axis": "[0 −0.69 1]", "direction_is_clear_of_the_k_point_error": false, "spin_magnetisation_T": 0.13, "orbital_moments_μB": {"spins along [0 0.61 1]": {"Cr": 0.001}, "spins along a": {"Cr": -0.002}}}, "structure": {"cell": {"a": 3.513, "b": 10.516, "c": 6.847}, "sites": [["Zr", "4c", 0, 0.4612, 0.25], ["Cr", "8f", 0, 0.1724, 0.0609], ["C", "4a", 0, 0, 0], ["P", "4c", 0, 0.7398, 0.25]], "relaxed_in": "r²SCAN", "starting_structure": "a calculated one from the Alexandria database"}, "ground_state": {"method": "r²SCAN", "program": "dft", "energy_above_hull_meV_per_atom": 43, "magnetic_order": "ferrimagnetic"}, "notes_on_the_results": {"notes": ["Spin–orbit coupling is added to the collinear state by second variation. In r²SCAN the spin moments within atomic spheres are Cr −1.37 to 1.12; C 0.01 and −0.07 μB.", "The easiest direction comes out as [0 0.61 1]. Spins along a cost 0.0021 meV per magnetic atom more, and along [0 −0.69 1], the hardest, 0.0325. The barrier between the first two is K = 0.011 MJ/m³, to within about 0.043 from the k-points and how they are summed. K is too near its error, so which direction is easier isn't settled. The order has less symmetry than the crystal, and these directions are for one of its domains.", "In meV per magnetic atom, the energy along a less that along [0 0.61 1] is made of +0.0071 from spin–orbit coupling in second variation with smearing, +0.0016 from removing the smearing and −0.0067 from the dipolar fields between the atoms (without a sample's shape). Half the change in each element's spin–orbit energy is Zr +0.0031, Cr +0.0036, C +0.0001, P +0.0002. That splits what two elements cause together equally between them, and would add up to the first part if second order were exact.", "Orbital moments are means over a site's atoms, projected on orthogonalised (Löwdin) atomic orbitals, in second variation, and positive where parallel to the atom's spin.", "The anisotropy field 2|K|/M would be 0.207 T and the hardness 0.89, but no field, magnetic hardness or energy product is given as a value, since K's sign isn't settled.", "The dipolar part is summed over the spin density of the run without spin–orbit coupling. It leaves out each atom's field on itself, taking an atom to be all the points that lie nearest to it. With touching spheres as the atoms, it would be −0.0092 meV per magnetic atom, in place of −0.0067.", "In its projected form, r²SCAN sees the spin density only along the direction that is being tested, so a tilt of the spins away from that direction has no exchange field. Symmetry lets the spins cant when they lie along some of these directions. The projected form leaves out the energy of that canting, which can exceed the whole anisotropy, and reverse its sign.", "The finest k-mesh has 2,592 points. The directions' energies are summed on it by tetrahedra, which have no smearing but converge more slowly with the k-mesh. The density, the spin and orbital moments and the elements' shares have a Gaussian smearing of 0.1 eV. The PAW data and the cutoff, of 528 eV, are the defaults of the DFT code.", "The remaining notes are on the crystal's structure and ground state.", "In its magnetic order, a distortion strains the crystal by up to 0.2% and shifts atoms by up to 0.05 Å, which is averaged out in the structure that is given."]}, "run_times": {"this_property": ["r²SCAN single point (10 atoms, 324 k-points, spin-polarised): 98 s on 4 vCPUs (Intel Xeon).", "NumPy and SciPy, dipolar sum over the spin density: 9 s on 4 vCPUs (Intel Xeon).", "r²SCAN single point with force-theorem magnetic anisotropy, continued from the converged state (10 atoms, 324 k-points, 2,592-point k-mesh for the non-self-consistent bands, spin-polarised): 18 min on 4 vCPUs (Intel Xeon).", "Together these used 77 vCPU-minutes."]}}